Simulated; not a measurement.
{"formula": "Ag5ClF4", "space_group": "I4/m", "property": "spin–orbit splittings at the band edges", "method": {"name": "r²SCAN with spin–orbit coupling", "program": "dft", "known_error": "In our tests on 11 semiconductors with no atom heavier than tellurium, r²SCAN's split-off energies were typically 5% under the measured ones (in Carrier and Wei, arXiv:cond-mat/0403409), while its gaps are usually too narrow, and its spin splittings have had only one test against measurement (Sakano et al., arXiv:1205.3005)."}, "notes": ["The bands, and so the gap, were made self-consistent with spin–orbit coupling, with no atom moved.", "The crystal has an inversion, which with time reversal keeps every level twofold, so no band's spins are split.", "Coordinates of k are in the reciprocal axes of the conventional cell.", "The remaining notes are on the crystal's structure and ground state.", "r²SCAN puts Cu's and Ag's filled d levels too high, so such a compound's gap is typically 1 to 2 eV too narrow, and can close."], "structure": {"cell": {"a": 7.919, "c": 5.074}, "sites": [["Ag", "2a", 0, 0, 0], ["Ag", "8h", 0.1745, 0.3914, 0], ["Cl", "2b", 0, 0, 0.5], ["F", "8h", 0.1102, 0.6991, 0]], "relaxed_in": "r²SCAN", "starting_structure": "a calculated one from the Alexandria database"}, "values": {"r²SCAN_gap_without_the_coupling_eV": 0.37, "r²SCAN_gap_with_the_coupling_eV": 0.34, "valence_top_at": "zone-boundary point k = (0.5, 0, 0.5)", "conduction_bottom_at": "Γ", "valence_spin_splitting_meV": 0, "valence_spin_splitting_coefficient_α_eV_Å": 0, "conduction_spin_splitting_meV": 0, "conduction_spin_splitting_coefficient_α_eV_Å": 0}, "ground_state": {"method": "r²SCAN", "program": "dft", "energy_above_hull_meV_per_atom": 7, "magnetic_order": "none"}, "notes_on_the_results": {"notes": ["Without the coupling, neither edge is a threefold level that lies clear of the other bands, so no split-off energy is given."]}, "run_times": {"this_property": ["r²SCAN+SOC single point with band energies (10 atoms, 96 k-points, with a search for the band edges over many further k-points): 14 s on 16 vCPUs (AMD EPYC)."]}}